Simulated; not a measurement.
{"formula": "SrAcCuO4", "space_group": "Cmcm", "property": "refractive index and optical absorption", "method": {"name": "r²SCAN by independent particles, moved to HSE06's gap, without excitons, local fields, phonons or spin–orbit coupling", "program": "dft", "known_error": "We have no test on magnets, and in our tests on 54 other crystals with direct gaps over 1.2 eV, it missed the refractive index measured below the gap by 3% on average."}, "notes": ["The onsets share the error of HSE06's gap. In our tests on nine magnetic oxides of copper, HSE06's gap was always wider than the measured one, by 1.4 eV on average.", "Coordinates of k are in the reciprocal axes of the conventional cell.", "The remaining notes are on the crystal's structure and ground state.", "r²SCAN can choose the wrong magnetic order, or give one to a crystal that really has none."], "caution": "Some of these results are doubtful; see the notes after them.", "structure": {"cell": {"a": 5.475, "b": 12.783, "c": 5.487}, "sites": [["Sr", "4c", 0, 0.1096, 0.25], ["Cu", "4c", 0, 0.7512, 0.25], ["Ac", "4c", 0, 0.3871, 0.25], ["O", "4c", 0, 0.584, 0.25], ["O", "4c", 0, 0.9123, 0.25], ["O", "8d", 0.25, 0.25, 0]], "relaxed_in": "r²SCAN", "starting_structure": "a calculated one from the Alexandria database"}, "values": {"refractive_index_at_long_wavelengths": 2.69, "electronic_permittivity": 7.24, "refractive_index_at_589_nm": 3.88, "refractive_index_at_589_nm_by_polarisation": {"along a": 4.06, "along b": 2.91, "along c": 4.5}, "birefringence_at_long_wavelengths": 0.326, "birefringence_at_589_nm": 1.591, "abbe_number": null, "onset_of_direct_absorption_at_1_per_μm_eV": 1.95, "onset_above_band_gap_eV": 0.02, "onset_of_direct_absorption_at_10_per_μm_eV": 2.25, "direct_absorption_at_589_nm_per_μm": 4.3, "efficiency_of_an_ideal_solar_cell_0.5_μm_thick_by_direct_absorption_percent": 23.2}, "ground_state": {"method": "r²SCAN", "program": "dft", "energy_above_hull_meV_per_atom": 0, "magnetic_order": "antiferromagnetic"}, "notes_on_the_results": {"notes": ["Every transition is moved up by 1.28 eV, which makes the least direct gap 1.93 eV, as in HSE06. That is also its band gap.", "The transition across r²SCAN's least direct gap, at the zone-boundary point k = (0, 0, 0.5), is weak: its Kane energy 2|p|²/m is 0.38 eV, as a mean over polarisations (1.2 along a, 0.00 along b and 0.00 along c). The first transition at that point whose mean Kane energy is 1 eV or more lies 0.38 eV higher.", "Some polarisation reaches 1 per μm at 1.93 eV, and at 2.38 eV all of them do, a spread of 0.45 eV. By axis, it is first reached at 1.93 eV along a, 2.38 eV along b and 2.08 eV along c.", "Up to 9 eV, the mean ε₂, smoothed by 0.1 eV, has peaks of 18 at 2.5 eV, 2.4 at 4.7 eV and 1.2 at 5.5 eV.", "Light of 589 nm lies above the direct gap, so the index there is the real part of a complex one, which we haven't tested and which can change fast with the wavelength. The mean index doesn't rise from 656 nm to 486, where it is 3.37 and 3.23, so it has no Abbe number.", "Sunlight (AM1.5G) offers 16.2 mA/cm² above the band gap of 1.93 eV, of which a film 500 nm thick on a mirror, with no reflection at its front, absorbs 15.5. With only the radiative loss of a perfect absorber with that gap, a film's efficiency would be 23.2%. That is as uncertain as the absorption near the edge.", "The shift exceeds the gap that it corrects, so the strength of the absorption near the edge is uncertain. Where that absorption is strong, the index is uncertain too, even at long wavelengths. In a magnet one shift for all transitions is crude, and those within an ion's own shell, which colour many such crystals, are missing.", "The remaining notes are on the crystal's structure and ground state.", "Without a U, the gap in r²SCAN of a compound with moments on an open d shell can be several times too narrow."]}, "run_times": {"this_property": ["HSE06 single point with band energies (14 atoms, 36 k-points, bands at 4 k-points, spin-polarised): 51 s on 32 vCPUs (Intel Xeon).", "r²SCAN single point with independent-particle optics, 2 runs (14 atoms, 200 k-points, spin-polarised): 57 s (1 k-point for the optics, 53 empty bands) and 16 min (76 empty bands, k·p interpolation between the k-points) on 16 vCPUs (Intel Xeon).", "Together these used 5.1 vCPU-hours."]}}